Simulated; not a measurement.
{"formula": "NiSbAs", "space_group": "Pmn2_1", "property": "Mössbauer parameters", "of": {"nucleus": "121Sb"}, "method": {"name": "r²SCAN", "program": "dft", "known_error": "In our tests its isomer shifts missed 16 measured ones by 0.5 mm/s on average, and its quadrupole couplings missed 83 measured ones of various elements, three of them Sb's, by 10% in the median."}, "notes": ["The parameters are for atoms at rest. Velocities are for the γ ray of 37.13 keV. The coupling is eQVzz, for the ground level's tabulated quadrupole moment Q of −543 mb (Stone, IAEA, INDC(NDS)-0833, 2021).", "The isomer shift is against InSb, from the density at the nucleus by a straight line that is fitted to the measured shifts of 16 sites. In our tests that line put InSb itself at +0.47 mm/s, and not at zero. How well it ranks similar crystals hasn't been tested.", "Spin–orbit coupling is left out, which can move the gradients at and beside Sb. In our tests it moved some heavy elements' by next to nothing, and Bi's in Bi₂Se₃ by over half."], "values": {"sites": {"Sb": {"isomer_shift_mm_per_s": -0.94, "quadrupole_coupling_mm_per_s": -3.53, "Vzz_1e21_V_per_m2": 8.06, "asymmetry": 0.65, "Vzz_axis": "towards a neighbouring As"}}}, "structure": {"cell": {"a": 3.714, "b": 6.039, "c": 4.986}, "sites": [["Ni", "2a", 0, 0.2324, 0], ["Sb", "2a", 0, 0.6218, 0.1961], ["As", "2a", 0, 0.8906, 0.7718]], "relaxed_in": "r²SCAN", "starting_structure": "a calculated one from the Open Quantum Materials Database"}, "ground_state": {"method": "r²SCAN", "program": "dft", "energy_above_hull_meV_per_atom": 16, "magnetic_order": "none"}, "notes_on_the_results": {"notes": ["By Löwdin's projections, Sb's valence shell holds 1.73 s and 3.24 p electrons, of which the p orbital along the axis of Vzz holds 0.98 electrons, and the two across it 1.13 each on average. These counts move charge from anions to cations, so they compare only between sites with like neighbours, and to about 0.03 electron. In our tests an imbalance of under 0.2 electron followed the gradient poorly. In a few test crystals an s electron was worth about −19 mm/s of shift, and a p electron +1.", "The remaining notes are on the crystal's structure and ground state.", "Another structure of this formula, one from Alexandria in space group Pmn2_1 too but with its atoms arranged differently, lies 5 meV per atom below the crystal."]}, "run_times": {"this_property": ["r²SCAN single point with electric field gradients (6 atoms, 3,456 k-points): 55 s on 16 vCPUs (Intel Xeon).", "r²SCAN single point with electric field gradients (6 atoms, 1,664 k-points): 89 s on 4 vCPUs (Intel Xeon).", "r²SCAN single point (6 atoms, 756 k-points): 58 s on 4 vCPUs (Intel Xeon).", "Together these used 24 vCPU-minutes."]}}